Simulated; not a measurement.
{"formula": "La2ZrS5", "space_group": "Pnma", "property": "the band gap in LAK, TASK, mTASK or HLE17, semilocal stand-ins for a hybrid", "method": {"name": "a meta-GGA made for gaps, starting from the crystal as relaxed in r²SCAN", "program": "VASP 6.6.1", "settings": {"functional": "mTASK"}, "run_in": "mTASK", "in_general": "Each meta-GGA is self-consistent on the ground state's structure and magnetic order, without spin–orbit coupling. Against measured gaps, our mean signed errors for s–p semiconductors and for insulators over 4.5 eV were: TASK +0.1 and −0.5 eV, mTASK +0.4 and +0.5, LAK −0.2 and −2.4, HLE17 −0.3 and −1.7, and r²SCAN −0.6 and −2.5. All were low for oxides with empty d shells, and TASK averaged −0.7 in oxides and fluorides. VASP gives the levels, and our own scripts find the band edges. Any check in GPAW calls Libxc through a wrapper of our own for LAK and HLE17, and makes some of its PAW files afresh."}, "values": {"band_gap_in_mTASK_in_eV": 2.23, "excess_of_the_least_direct_gap_over_the_band_gap_in_mTASK_in_eV": 0}, "structure": {"cell": {"a": 11.599, "b": 8.224, "c": 7.445}, "sites": [["La", "8d", 0.1724, 0.0013, 0.0529], ["Zr", "4c", 0.0093, 0.25, 0.5729], ["S", "4c", 0.0046, 0.25, 0.9417], ["S", "4c", 0.19, 0.25, 0.3576], ["S", "4c", 0.2932, 0.25, 0.8368], ["S", "8d", 0.0762, 0.5339, 0.6739]], "relaxed_in": "r²SCAN", "starting_structure": "a measured one from the Crystallography Open Database"}, "notes_on_the_results": {"notes": ["Band gap in mTASK, by VASP, on the structure that r²SCAN gave: 2.23 eV, direct, at Γ.", "Band gap in r²SCAN itself, by our DFT code in the ground state: 1.42 eV, direct, at Γ."]}, "run_times": {"this_calculation": ["VASP, mTASK ground state and band-edge search (32 atoms, 18 k-points): 68 min on 16 vCPUs (AMD EPYC)."]}}